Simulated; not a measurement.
{"formula": "YPu3O8", "space_group": "R-3m", "property": "magnetic ordering temperature, exchange couplings and magnons", "method": {"name": "r²SCAN linear response, with a classical Monte Carlo", "program": "The DFT code and UppASD 6.0.2", "known_error": "Our tests had too few crystals with such spins to give its error, but a weak ferromagnet's temperature can be over ten times too high."}, "notes": ["These values belong to the calculated collinear order, which may well not be the real one, and another order would have others.", "The spins are turned slightly, with all the electrons free to relax, and the energy is mapped on E = −Σ J e·e over pairs of unit vectors, so a positive J favours parallel spins.", "The response is on a k-mesh of 572 points, with 132 empty bands and a smearing of 0.1 eV.", "The response leaves out the U with which the crystal was relaxed.", "The Curie–Weiss temperature is much rougher than an ordering temperature, and can have the wrong sign where couplings compete.", "An element's sites are numbered as they come in the structure.", "The remaining notes are on the crystal's structure and ground state.", "r²SCAN+U can choose the wrong magnetic order, or give one to a crystal that really has none."], "caution": "Some of these results are doubtful; see the notes after them.", "values": {"curie_temperature_K": null}, "structure": {"cell": {"a": 3.826, "c": 36.723}, "sites": [["Y", "3a", 0, 0, 0], ["Pu", "3b", 0, 0, 0.5], ["Pu", "6c", 0, 0, 0.2512], ["O", "6c", 0, 0, 0.0652], ["O", "6c", 0, 0, 0.1878], ["O", "6c", 0, 0, 0.31], ["O", "6c", 0, 0, 0.4371]], "relaxed_in": "r²SCAN+U (U = 1 eV on Pu)", "starting_structure": "a calculated one, made by putting other elements into a structure from the Materials Project or the Crystallography Open Database and relaxing it with the learned potential PET-OMat"}, "ground_state": {"method": "r²SCAN+U", "program": "dft", "energy_above_hull_meV_per_atom": 29, "magnetic_order": "ferromagnetic", "kind_of_order_is_decided_in_this_method": false}, "notes_on_the_results": {"notes": ["Because of the f moments of Pu, none of the figures below is given as a value.", "An oxide or a halide without a gap is often a false metal, whose couplings can be far from the real crystal's.", "In this calculation it is a metal. Its spins are Pu1 3.94 and Pu2 3.54 μB, with what they induce around them. Spin–orbit coupling is left out, and the functional describes the f moments of Pu badly, so what follows may be far from the truth.", "The chief couplings in meV, each with the first atom's number of such neighbours: Pu1–Pu2 +6.7 (6 at 3.81 Å), +1.0 (2 at 5.40 Å), +0.4 (4 at 5.40 Å); Pu1–Pu1 +4.1 (2 at 3.83 Å), −1.7 (4 at 3.83 Å); Pu2–Pu2 +12.0 (4 at 3.83 Å), +7.0 (2 at 3.83 Å), +1.5 (1 at 6.42 Å), +0.5 (2 at 6.42 Å).", "All of one atom's couplings add up to: Pu1 +47.1, Pu2 +91.4 meV. The model fades them out between 7 and 14 Å, and each sum is of the faded ones, though the chief couplings are given whole. Pairs that the crystal's symmetry relates have different couplings in this order, which no Heisenberg model on a rigid lattice would give. One cause may be that the order strains the cell, so that the pairs' lengths differ from those listed by up to 0.02 Å. The couplings are therefore averaged for all but the magnons, and then add up to: Pu1 +47.1, Pu2 +91.4 meV.", "In the model this order is stable against every small turn, so no spiral, canting or other order lies lower.", "In a classical Monte Carlo (UppASD) it orders at 235 K, against 316 K in mean field. The Curie–Weiss temperature is +287 K.", "Magnons, by UppASD's linear spin-wave theory without anisotropy: their band is 71 meV wide, and the stiffness D of ħω = Dq² is 103 meV Å², the geometric mean of three principal values that run from 67 to 160. That is an exchange stiffness A of 2.9 pJ/m. The higher magnons would be broadened by the electrons' spin flips.", "The remaining notes are on the crystal's structure and ground state.", "The ground state's moments on plutonium are the spins alone, without the orbital moments that spin–orbit coupling brings. The real moments on plutonium, and their order, may be quite different, or they may vanish.", "The magnetic order is undecided, since the lowest states are too close to rank with confidence.", "An order of the f orbitals strains the crystal by up to 0.8% and shifts atoms by up to 0.02 Å, which is averaged out in the structure that is given.", "The crystal comes out as a metal with its U, which suits insulators: a U favours moments, and an order of charges or orbitals that would open a gap can be missed."]}, "run_times": {"this_property": ["r²SCAN single point (12 atoms, 112 k-points, spin-polarised, light settings): 22 s on 16 vCPUs (Intel Xeon).", "r²SCAN single point with exchange couplings (12 atoms, 572 k-points, spin-polarised): 2.0 h on 16 vCPUs (Intel Xeon).", "UppASD, classical Heisenberg Monte Carlo temperature scan with the model's ground state and spin waves (3 spins and 359 couplings per cell, supercells of some thousands of spins): 29 s on 16 vCPUs (AMD EPYC).", "Together these used 32 vCPU-hours."]}}